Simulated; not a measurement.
{"formula": "Rb4Mg3H10", "space_group": "Cmce", "property": "point defect", "of": {"defect": "H vacancy", "site": ["H", "8f", 0, 0.2426, 0.3554]}, "method": {"name": "DD-RSH-CAM supercell at one k-point, with the atoms held where r²SCAN left them after a search in PBEsol, and corrected for its size", "program": "VASP 6.6.1, with our DFT code for the band gap and the permittivities, and pydefect 0.10.1 for the correction", "known_error": "Seven anion vacancies' levels were 0.2 eV from measured ones on average."}, "notes": ["The remaining notes are on the crystal's structure and ground state.", "The gap in r²SCAN is typically 20 to 30% too narrow, by our tests."], "structure": {"cell": {"a": 6.004, "b": 14.091, "c": 13.393}, "sites": [["Rb", "8f", 0, 0.04, 0.3611], ["Rb", "8f", 0, 0.243, 0.1042], ["Mg", "4a", 0, 0, 0], ["Mg", "8f", 0, 0.1239, 0.844], ["H", "8e", 0.25, 0.3856, 0.25], ["H", "8f", 0, 0.0252, 0.1447], ["H", "8f", 0, 0.2426, 0.3554], ["H", "16g", 0.2135, 0.0988, 0.9616]], "relaxed_in": "r²SCAN", "starting_structure": "a calculated one from the Materials Project"}, "values": {"host_band_gap_eV": 6.06, "stable_charges": [1, 0, -1], "transition_levels": [{"charges": "+1/0", "above_valence_band_eV": 3.75, "below_conduction_band_eV": 2.31}, {"charges": "0/-1", "above_valence_band_eV": 4.9, "below_conduction_band_eV": 1.16}]}, "ground_state": {"method": "r²SCAN", "program": "our DFT code", "energy_above_hull_meV_per_atom": 0, "magnetic_order": "none"}, "notes_on_the_results": {"notes": ["Charges from +1 to −1 were calculated, in a supercell of 102 atoms whose images lie 11.4 Å apart. There, at one mean-value k-point, away from Γ, VASP relaxed seven defect structures with PBEsol, and then, with r²SCAN, the best at each charge that the defect held. A relaxation stops, often at its first step in the second functional, once it is predicted to gain under 4 meV more in the first or 8 meV in the second, and that gain is counted. One that runs out of steps may have up to 50 meV left. The size correction (after Kumagai and Oba) uses a static permittivity of 6.8 to 10.8 by axis. Of three sites it is on the one that is lowest at a charge of +1, by 0.13 and 0.20 eV in PBEsol. Its other charges were started only there, and on another site its levels may differ. Of the four sites that H has, only three were calculated.", "VASP then ran DD-RSH-CAM on three of the defect's structures and on the perfect cell, with the atoms held. Those are the states that were stable in r²SCAN or might become so, and the hybrid hasn't tested any other charge. The valence-band top is the perfect cell's highest level, moved by r²SCAN's step from its k-point to the true top, and the gap of 6.1 eV is DD-RSH-CAM's by our DFT code. DD-RSH-CAM's share of exact exchange falls from 100% at short range to 34% at long range, which is the inverse of the crystal's electronic permittivity, and is half way between at 0.4 Å.", "As the Fermi level rises through the gap, the defect's charge goes from +1 to 0, then −1. (+1/0) lies 3.75 eV above the valence-band top and 2.31 eV below the conduction-band bottom. (0/−1) lies 4.90 eV above the valence-band top and 1.16 eV below the conduction-band bottom.", "Counting from the valence-band top, the study from r²SCAN's energies, in HSE06's gap of 4.5 eV, has (+1/0) at 2.71 eV; (0/−1) at 3.91 eV. That puts (+1/0) 1.75 eV and (0/−1) 0.55 eV below HSE06's conduction-band bottom.", "At a charge of +1, its nearest Mg (at first 1.89 Å away) moves about 0.35 Å outwards. At a charge of 0, with one unpaired electron and 71% of the atoms' spin on one Mg and four Rb, its nearest Mg (at first 1.89 Å away) moves by under 0.05 Å on average. At a charge of −1, its nearest Mg (at first 1.89 Å away) moves about 0.35 Å inwards."]}, "run_times": {"this_property": ["Our DFT code, r²SCAN DFPT permittivity and Born charges with their ground state (34 atoms, 16 k-points, further k-points of its own for the field's response): 23 s on 16 vCPUs (AMD EPYC).", "Our DFT code, RPA@r²SCAN dielectric matrix at one q-point with its ground state (34 atoms, 3 k-points, 2,363 empty bands, 100 eV screening cutoff): 3.0 min on 16 vCPUs (Intel Xeon).", "Our DFT code, DD-RSH-CAM single point (34 atoms, 12 k-points): 92 s on 16 vCPUs (Intel Xeon).", "Our DFT code, DD-RSH-CAM's screened stand-in single point with band energies (34 atoms, 12 k-points, bands at 4 k-points): 3.7 min on 16 vCPUs (Intel Xeon).", "Our DFT code, r²SCAN single point (34 atoms, 16 k-points): 17 s on 4 vCPUs (Intel Xeon).", "Our DFT code, HSE06 single point with band energies (34 atoms, 12 k-points, bands at 4 k-points): 3.0 min on 16 vCPUs (Intel Xeon).", "Our DFT code, r²SCAN single point with band energies (34 atoms, 40 k-points, bands at 4 k-points): 16 s on 16 vCPUs (Intel Xeon).", "Our DFT code, r²SCAN DFPT Γ-point phonons, permittivity and Born charges with their ground state (34 atoms, 16 k-points, further k-points of its own for the field's response): 1.7 min on 16 vCPUs (Intel Xeon).", "pydefect, finite-size charge corrections, 8 runs: 2 to 3 s each on 4 vCPUs, summing to 18 s.", "Its runs, timed or not, include those on the perfect crystal, and the semilocal search for the defect's structures."]}}